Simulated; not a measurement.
{"step": "CH3NHCCH2* → CH2CNHCH2* + H*", "face": "Ru(0001)", "about": "Part of a network of reactions for the thermal atomic layer deposition of Ru on itself. The slab was cut from the crystal at rev-vdW-DF2's lattice (a = 2.711, c = 4.276 Å), and is 6.4 Å thick, with its lowest 50% of atoms held. In rev-vdW-DF2's tests of this slab with Cl, CO and an adatom, a finer k-mesh than the energies' moved an energy of adsorption by up to 0.01 eV (0.5%), a wider cell (where the site was the same) by 0.01 eV (0.6%), and more held layers by 0.07 eV (3.3%), where the percentages are of those energies' mean size.", "method": "Plane-wave PAW DFT in our DFT code. rev-vdW-DF2 made the structures and vibrations, from starts that learned potentials proposed, and r²SCAN+rVV10, optB88-vdW and RPBE are single points on those structures. optB88-vdW is close kin to rev-vdW-DF2, so their agreement shows little, and RPBE has no dispersion, so it binds large fragments too weakly. A star marks what is adsorbed. Each fragment is alone in its cell on a clean face, where a film that grows is crowded and rough. Energies are electronic, with no zero-point energy unless they say so. The slab is Ru64, with its lowest 32 atoms held, in a cell of 1.02 nm² by 25 Å, with a dipole correction. Its k-mesh is 2×2 shifted for structures and 3×3 shifted for energies, which are extrapolated from a Gaussian smearing of 0.2 eV. Each energy had a search for lower electronic states. rev-vdW-DF2's also tested for a magnet, and the other methods have spin only where it found one. Wavenumbers are with the slab held still, so by the reduced mass the stretch of a bond to one of its atoms is too low, by up to about half where that atom is much the lighter. Reactants and products are each at their lowest found, and apart, from runs that aren't among those timed here. Atoms count as bonded within 1.22 times the sum of their covalent radii plus 0.1 Å, and hollows of different stacking aren't told apart.", "search": "The learned potential PET-MAD began 18 scans and 40 guesses with the bonds half made, and refined the lowest, which it also tried at 24 other places. Another learned potential climbed from 32 copies of the lowest tops. DFT tried 2 of the lowest paths, and a lower one may exist. Moves between sites and conformers are taken to be faster than the step. One calculator jumped between all these structures, which is the likely cause of any warning on its trajectory's energy.", "known_errors": ["Against 15 barriers of small molecules on Ru, Rh, Ir and NiAl, derived from measurements (three are those of functionals that match molecular beams, one of them RPBE), the mean absolute error was 0.41 eV (46% of the mean size) in rev-vdW-DF2, 0.50 (55%) in r²SCAN+rVV10, 0.35 (39%) in optB88-vdW and 0.16 (18%) in RPBE. On average rev-vdW-DF2 put the 7 from the gas 0.56 eV (77%) too low, the 5 splittings on the surface 0.29 eV (31%) too low and the 3 recombinations 0.28 eV (22%) too high. In rev-vdW-DF2, 29 differences between them of over 0.2 eV (0.87 on average) were 58% off, and 86% had the right sign. So rev-vdW-DF2 missed our pass mark (0.2 eV and 25%, with differences under 50% off and 85% right in sign). RPBE met it. Trends between faces are barely tested. No measured case had a halogen, a precursor or a large ligand, or was on Mo or a silicide.", "A random 162 steps were searched again on PET-MAD alone, about three times as hard and from another seed. In rev-vdW-DF2 its top was over 0.1 eV lower (about 14% of a typical barrier) in 24, and that much higher in 11. Only 10 of the lower ones were converged saddles that lead to the products, and those were at most 0.5 eV lower.", "As a test of the program alone, VASP made r²SCAN+rVV10 single points on the same structures for 1099 steps of smaller fragments without spin. Its barriers differed from our DFT code's by a mean 0.004 eV (0.6% of their mean size), and by at most 0.03."], "outcome": "The top is a saddle that was converged on DFT's forces, with a negative curvature along its mode. DFT relaxations from its two sides gave the structures before and after it. Those could stop at 0.05 eV/Å, so either may be a shelf and no true minimum.", "top_above_the_reactants_eV": {"rev-vdW-DF2": 0.69, "r²SCAN+rVV10": 0.68, "optB88-vdW": 0.8, "RPBE": 0.86, "range": "0.18 eV, 24% of their mean size (0.12 eV without RPBE)"}, "reaction_energy_eV": {"rev-vdW-DF2": -0.2, "r²SCAN+rVV10": -0.25, "optB88-vdW": -0.12, "RPBE": -0.01, "range": "0.24 eV, 166% of their mean size (0.13 eV without RPBE)", "signs": "too near zero to tell"}, "rates": {"about": "By transition-state theory, at kT/h over the highest in free energy of the top and the two sides, with no tunnelling, diffusion or count of equivalent paths. Where two fragments meet, a constant is per site, and is to be multiplied by both coverages. The adsorbate's atoms vibrate harmonically on a rigid slab, with imaginary modes and those under 50 cm⁻¹ raised to that, which understates the entropy of what is loosely bound.", "°C": [200, 300, 400], "forward": {"rev-vdW-DF2_zero_point_change_to_the_top_eV": -0.17, "rev-vdW-DF2_prefactor_over_the_top_at_300_°C_per_s": "2.5e+12", "log10_rate_constant_per_s": {"rev-vdW-DF2": [6.8, 7.8, 8.6], "r²SCAN+rVV10": [6.9, 7.9, 8.6], "optB88-vdW": [5.7, 6.9, 7.7], "RPBE": [5.0, 6.3, 7.3], "range": [1.9, 1.6, 1.3], "range_without_RPBE": [1.2, 1.0, 0.9]}}, "backward": {"rev-vdW-DF2_zero_point_change_to_the_top_eV": -0.02, "rev-vdW-DF2_prefactor_over_the_top_at_300_°C_per_s": "9.8e+12", "log10_rate_constant_per_s": {"rev-vdW-DF2": [3.6, 5.3, 6.5], "r²SCAN+rVV10": [3.2, 5.0, 6.2], "optB88-vdW": [3.4, 5.1, 6.3], "RPBE": [3.8, 5.5, 6.6], "range": [0.6, 0.5, 0.4], "range_without_RPBE": [0.4, 0.3, 0.3]}}}, "in_rev-vdW-DF2": {"apart": {"CH3NHCCH2*": "C to 1 Ru; C to 2 Ru; N to 1 Ru", "CH2CNHCH2*": "C to 1 Ru (×2); C to 3 Ru; N to 1 Ru", "H*": "H to 3 Ru"}, "along_the_path": {"before": {"eV_against_the_top_on_the_structures_mesh": -0.67, "parting_C7–H8_Å": 1.1, "bonded": "C to 1 Ru; C to 2 Ru; N to 1 Ru"}, "top": {"eV_against_the_top_on_the_structures_mesh": 0.0, "parting_C7–H8_Å": 1.48, "bonded": "C to 1 Ru (×2); C to 3 Ru; N to 1 Ru; H to 1 Ru"}, "after": {"eV_against_the_top_on_the_structures_mesh": -0.62, "parting_C7–H8_Å": 2.39, "bonded": "C to 1 Ru (×2); C to 3 Ru; N to 1 Ru; H to 3 Ru"}}, "at_the_top": {"bonds_to_the_slab_Å": {"C1–Ru(s)": [2.22], "C4–Ru(s)": [2.05, 2.34, 2.52], "N5–Ru(s)": [2.16], "C7–Ru(s)": [2.31], "H8–Ru(s)": [1.71]}, "own_bonds_Å": {"C1–C4": 1.42, "C4–N5": 1.44, "N5–C7": 1.47}, "bader_charge_e": -0.45, "bader_charges_e": {"C1": -0.15, "C4": 0.03, "N5": -1.01, "C7": 0.14}, "work_function_eV": {"clean": 5.3, "with_it": 4.31}, "d_band_centre_of_the_bonded_atoms_when_clean_eV": -1.46, "largest_move_of_a_slab_atom_Å": 0.1, "wavenumbers_cm-1": "981i 130 184 190 298 327 377 427 494 527 595 642 768 806 850 886 1001 1035 1138 1150 1216 1343 1406 1415 1697 2919 2961 2995 3052 3309", "structure_Å": "C1 0.00 0.00 2.22; H2 0.65 0.55 2.90; H3 -0.07 -1.07 2.43; C4 -1.14 0.65 1.67; N5 -1.40 2.02 2.05; H6 -0.78 2.38 2.79; C7 -2.81 2.38 2.23; H8 -3.50 1.40 1.35; H9 -2.91 3.45 2.43; H10 -3.26 1.81 3.06; Ru(s) 0.48 0.14 0.06; Ru(s) -2.26 0.07 0.06; Ru(s) -0.89 2.53 0.01; Ru(s) -3.58 2.51 0.06"}}, "run_times": ["a search for a fragment's poses with the learned potential PET-MAD (74 atoms): 156 s on 16 vCPUs (AMD EPYC).", "a search for a step's saddles with the learned potential PET-MAD (74 atoms): 640 s on 16 vCPUs (AMD EPYC).", "rev-vdW-DF2 search for a saddle and its ends in our DFT code, with the learned potential PET-MAD choosing the steps (74 atoms): 668 s on 16 vCPUs (AMD EPYC).", "rev-vdW-DF2 relaxation of a slab in our DFT code (64 atoms): 29 s on 16 vCPUs (AMD EPYC).", "rev-vdW-DF2 single point on a slab in our DFT code, with a search for lower electronic states, 3 runs (64 to 74 atoms): 18 to 319 s each on 16 vCPUs (AMD EPYC).", "r²SCAN+rVV10 single point on a slab in our DFT code, with a search for lower electronic states, 2 runs (64 to 74 atoms): 115 to 126 s each on 16 vCPUs (AMD EPYC).", "optB88-vdW single point on a slab in our DFT code, with a search for lower electronic states, 2 runs (64 to 74 atoms): 35 to 54 s each on 16 vCPUs (AMD EPYC).", "RPBE single point on a slab in our DFT code, with a search for lower electronic states, 2 runs (64 to 74 atoms): 31 to 41 s each on 16 vCPUs (AMD EPYC).", "searches for saddles and their ends with a learned potential, and not DFT (74 atoms): 19 s on one shared H100.", "rev-vdW-DF2 force constants of an adsorbate by finite differences in our DFT code, 2 runs (74 atoms): 384 to 392 s each on 16 vCPUs (AMD EPYC)."]}